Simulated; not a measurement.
{"property": "binding energies and charge levels of a defect pair", "host": "bulk hexagonal BN", "formula": "BN", "space_group": "P6_3/mmc", "defect": "Mg on a site of B next to N on a site of B", "symbol": "Mg_B–N_B", "method": "The defects' values and the gaps are calculated by DFT, and not measured. The main ones are the hybrid HSE06's, with PBE0's and r²SCAN's beside them where those were obtained. The program is the DFT code, a plane-wave PAW code, at 420 eV, with one mean-value k-point in each supercell. In every functional the cell is held at the measured lattice, and the host's sites and the distances between them are r²SCAN's. At each charge r²SCAN relaxed many starts in the small cell (sites, bonds made or broken, spins and random moves), and the best of those in the main cell. HSE06 then relaxed the best few at the charges that might be stable, with further starts where a carrier might settle on one atom. PBE0, whose gap is wider, relaxed HSE06's lowest states again. Charged cells have Kumagai and Oba's correction (Phys. Rev. B 89, 195205), by our own code, with the static permittivity. Band edges are the perfect crystal's in the same functional, a hybrid's from a coarse mesh plus r²SCAN's change to a fine one, and they aren't shifted to the measured gap. As a check of the size, r²SCAN's lowest structures were relaxed again in the large cell. There is no spin–orbit coupling, dispersion term or vibrational energy. Each run's spin is collinear and fixed. Open shells with no net spin were tried only on dangling bonds in a covalent crystal, or where some moments had turned over by themselves. Holes on separate anions were mostly tried only with parallel spins, so their net spin is undecided.", "known_error": "Against 60 measured levels of pairs, most of them in Si and none a deep one in an oxide, this method's HSE06 missed by 0.09 eV on average and by at most 0.42, so close levels or spins may be in the wrong order, and 14 of the 60 came out metastable or at or beyond a band's edge. Against 18 measured binding energies HSE06 missed by 0.21 eV on average and by at most 0.74, nearly always binding too strongly. Other functionals' values weren't checked against measurements. Levels in wide-gap oxides and nitrides are probably less sure, since they move with the share of exact exchange. The large cell moved about 95% of r²SCAN's levels and bindings by 0.09 eV or less, though it tends to move a layered host's further. Searching 61 defects again, with three times the random moves, found a lower state in HSE06 for 5 of them, by 0.2 to 0.5 eV, and at 7 of 183 stable charges.", "definitions": "The two parts are nearest neighbours of their kinds of site, except where an atom has left its site and joins them, and an interstitial lies beside its partner or on an atom beside it. A binding energy is the separate parts' energy less the pair's, so it's positive where they attract. At a fixed charge the parts share it in the cheapest way that their counted states allow, which may leave a hole (h⁺) or an electron (e⁻) to the crystal. At a given Fermi level each has its own stable charge, and electrons come and go at that level. A neutral defect is the lowest of its neutral state and its charged ones with their carriers given to the crystal, at the band's edge or self-trapped. Each charge has the lowest sites, shape and spin that were found for it, so a level may join states on unlike sites. Levels are thermodynamic. Stable charges, structures and unlabelled values are HSE06's. A level at or just beyond an edge is of a localised state, and may lie inside the real gap, above all where HSE06's is too narrow. Another functional's values are for the same charges, from its own valence band, and may lie outside its own gap. They're left out where no such state was obtained in it, or its lowest isn't counted. A state isn't counted if a carrier has over 30% of its weight spread on the far half of the atoms, so shallow, hydrogen-like levels are missing, and such a donor or acceptor shows as charged across the gap. Nor is one in which the host breaks down at an extreme charge, by joining its anions with more holes than the parts bring or by further atoms leaving their sites, though most that have a milder charge's shape do count, as do most pairs with v_O at +2. Such states weren't searched in full. A state's energy is its cell's less the perfect cell's, with its electrons exchanged at the valence band's top and no reservoir for its atoms. Its nearest atoms are in Å from its middle. An atom's moment is the spin in its share of the cell, which can be a neighbour's dangling bond's. A small v is a vacancy.", "notes_with_values_in_HSE06_unless_they_name_another_method": ["Some of these results are doubtful; see the notes after them."], "band_gap_eV": {"HSE06": 5.55, "PBE0": 6.3, "r2SCAN": 4.79}, "binding_energies": {"at_fixed_charge": [{"reaction": "Mg_B(+1) + N_B(+1) → Mg_B–N_B(+2)", "binding_eV": {"HSE06": 1.34, "PBE0": 1.34, "r2SCAN": 1.3, "r2SCAN_in_the_large_cell": 1.22}}, {"reaction": "Mg_B(0) + N_B(+1) → Mg_B–N_B(+1)", "binding_eV": {"HSE06": 2.06, "PBE0": 2.06, "r2SCAN": 1.93, "r2SCAN_in_the_large_cell": 1.98}}, {"reaction": "Mg_B(-1) + N_B(+1) → Mg_B–N_B(0)", "binding_eV": {"HSE06": 2.04, "PBE0": 2.04, "r2SCAN": 2.01, "r2SCAN_in_the_large_cell": 2.14}}, {"reaction": "Mg_B(-1) + N_B(0) → Mg_B–N_B(-1)", "binding_eV": {"HSE06": 0.53, "PBE0": 0.53, "r2SCAN": 0.54, "r2SCAN_in_the_large_cell": 0.56}}, {"reaction": "Mg_B(-1) + N_B(-1) → Mg_B–N_B(-2)", "binding_eV": {"HSE06": 0.69, "PBE0": 0.69, "r2SCAN": 0.68, "r2SCAN_in_the_large_cell": 0.72}}], "by_fermi_level_in_HSE06": [{"fermi_level": "the valence band's top", "reaction": "Mg_B(+1) + N_B(+2) + e⁻ → Mg_B–N_B(+2)", "binding_eV": {"HSE06": 1.12}}, {"fermi_level": "mid-gap", "reaction": "Mg_B(-1) + N_B(0) → Mg_B–N_B(0) + e⁻", "binding_eV": {"HSE06": 1.24}}, {"fermi_level": "the conduction band's bottom", "reaction": "Mg_B(-1) + N_B(-1) → Mg_B–N_B(-2)", "binding_eV": {"HSE06": 0.69}}], "between_neutral_defects_in_HSE06": {"binding_eV": {"HSE06": 2.17}, "with_their_carriers_in_the_crystal": []}}, "stable_charges_in_HSE06": [2, 1, 0, -1, -2], "charge_transition_levels": [{"transition": "(+2/+1)", "above_valence_band_eV": {"HSE06": 0.27, "PBE0": 0.63, "r2SCAN": -0.06, "r2SCAN_in_the_large_cell": -0.16}, "below_conduction_band_in_HSE06_eV": 5.28}, {"transition": "(+1/0)", "above_valence_band_eV": {"HSE06": 1.87, "PBE0": 2.24, "r2SCAN": 1.45, "r2SCAN_in_the_large_cell": 1.45}, "below_conduction_band_in_HSE06_eV": 3.68}, {"transition": "(0/-1)", "above_valence_band_eV": {"HSE06": 3.49, "PBE0": 3.86, "r2SCAN": 2.91, "r2SCAN_in_the_large_cell": 2.96}, "below_conduction_band_in_HSE06_eV": 2.06}, {"transition": "(-1/-2)", "above_valence_band_eV": {"HSE06": 5.06, "PBE0": 5.44, "r2SCAN": 4.3, "r2SCAN_in_the_large_cell": 4.29}, "below_conduction_band_in_HSE06_eV": 0.49}], "parts_alone": {"Mg_B": {"stable_charges_in_HSE06": [1, 0, -1], "charge_transition_levels": [{"transition": "(+1/0)", "above_valence_band_eV": {"HSE06": 0.98, "PBE0": 1.35, "r2SCAN": 0.57, "r2SCAN_in_the_large_cell": 0.61}, "below_conduction_band_in_HSE06_eV": 4.57}, {"transition": "(0/-1)", "above_valence_band_eV": {"HSE06": 1.85, "PBE0": 2.22, "r2SCAN": 1.53, "r2SCAN_in_the_large_cell": 1.61}, "below_conduction_band_in_HSE06_eV": 3.7}]}, "N_B": {"stable_charges_in_HSE06": [2, 1, 0, -1], "charge_transition_levels": [{"transition": "(+2/+1)", "above_valence_band_eV": {"HSE06": 0.23, "PBE0": 0.58, "r2SCAN": -0.11, "r2SCAN_in_the_large_cell": -0.26}, "below_conduction_band_in_HSE06_eV": 5.32}, {"transition": "(+1/0)", "above_valence_band_eV": {"HSE06": 1.98, "PBE0": 2.35, "r2SCAN": 1.45, "r2SCAN_in_the_large_cell": 1.38}, "below_conduction_band_in_HSE06_eV": 3.57}, {"transition": "(0/-1)", "above_valence_band_eV": {"HSE06": 5.22, "PBE0": 5.6, "r2SCAN": 4.44, "r2SCAN_in_the_large_cell": 4.45}, "below_conduction_band_in_HSE06_eV": 0.33}]}}, "states": [{"method": "HSE06", "charge": 3, "stable_for_fermi_levels_eV": null, "net_spin_μB": 0, "structure": "One Mg lies between the sites, with 4 N at 1.96 to 2.10 Å. One N lies on a 3-fold site of B, with 3 N at 1.27 to 1.37 Å. A 3-fold site of B is empty, 1.32 Å from the Mg and 2.55 Å from the N. Those two atoms are 2.92 Å apart.", "energy_eV": {"HSE06": -1985.639}, "of_which_Kumagai_Oba_correction_eV": 2.748}, {"method": "HSE06", "charge": 2, "stable_for_fermi_levels_eV": [0.0, 0.27], "net_spin_μB": 1, "structure": "One Mg lies between the sites, with 4 N at 1.94 to 2.12 Å. One N lies on a 3-fold site of B, with 3 N at 1.27 to 1.37 Å. A 3-fold site of B is empty, 1.28 Å from the Mg and 2.58 Å from the N. Those two atoms are 2.90 Å apart. Its largest moments, in μB, are 0.64 on N and 0.16 on N.", "energy_eV": {"HSE06": -1987.242}, "of_which_Kumagai_Oba_correction_eV": 1.395, "nearest_atoms": ["Mg -0.38 -0.81 0.83", "N 0.82 1.53 -0.39", "N -0.29 0.93 -0.24", "N 0.85 2.88 -0.52", "N 1.98 0.82 -0.40", "N 0.85 -1.50 -0.49", "N -1.80 -1.55 -0.32"]}, {"method": "HSE06", "charge": 1, "stable_for_fermi_levels_eV": [0.27, 1.87], "net_spin_μB": 0, "structure": "One Mg lies between the sites, with 4 N at 1.88 to 2.17 Å. One N lies on a 3-fold site of B, with 3 N at 1.26 to 1.37 Å. A 3-fold site of B is empty, 1.17 Å from the Mg and 2.57 Å from the N. Those two atoms are 2.88 Å apart.", "energy_eV": {"HSE06": -1986.974}, "of_which_Kumagai_Oba_correction_eV": 0.388, "nearest_atoms": ["Mg 0.91 0.05 0.76", "N -1.74 -0.04 -0.36", "N -0.67 -0.70 -0.23", "N -2.93 -0.69 -0.48", "N -1.71 1.33 -0.35", "N 0.83 1.57 -0.35", "N 2.22 -0.80 -0.29"], "next_state_found": {"method": "HSE06", "higher_by_eV": {"HSE06": 0.84}, "net_spin_μB": 2, "structure": "One Mg lies between the sites, with 4 N at 1.95 to 2.14 Å. One N lies on a 3-fold site of B, with 3 N at 1.32 to 1.41 Å. A 3-fold site of B is empty, 1.24 Å from the Mg and 2.57 Å from the N. Those two atoms are 2.87 Å apart. Its largest moments, in μB, are 0.55 on N, 0.44 on N, 0.28 on N and 0.20 on N."}}, {"method": "HSE06", "charge": 0, "stable_for_fermi_levels_eV": [1.87, 3.49], "net_spin_μB": 1, "structure": "One N lies on a 3-fold site of B, with 3 N at 1.31 to 1.41 Å. One Mg lies between the sites, with 4 N at 1.88 to 2.20 Å. A 3-fold site of B is empty, 2.55 Å from the N and 1.13 Å from the Mg. Those two atoms are 2.83 Å apart. Its largest moments, in μB, are 0.43 on N and 0.21 on N.", "energy_eV": {"HSE06": -1985.099}, "of_which_Kumagai_Oba_correction_eV": 0, "nearest_atoms": ["N 0.91 -1.44 0.43", "Mg -0.49 0.71 -0.78", "N 0.96 -0.16 0.18", "N 2.10 -2.17 0.42", "N -0.34 -2.12 0.36", "N -1.78 -0.02 0.40", "N -0.42 2.39 0.06"]}, {"method": "HSE06", "charge": -1, "stable_for_fermi_levels_eV": [3.49, 5.06], "net_spin_μB": 0, "structure": "One N lies 0.44 Å from a 3-fold site of B, with 3 N at 1.38 to 1.49 Å. One Mg lies between the sites, with 4 N at 1.89 to 2.25 Å. A 3-fold site of B is empty, 2.57 Å from the N and 1.06 Å from the Mg. Those two atoms are 2.87 Å apart.", "energy_eV": {"HSE06": -1981.609}, "of_which_Kumagai_Oba_correction_eV": 0.269, "nearest_atoms": ["N 0.90 -1.40 0.64", "Mg -0.47 0.65 -0.85", "N 0.98 -0.13 0.09", "N 2.09 -2.14 0.26", "N -0.36 -2.08 0.25", "N -1.79 0.01 0.37", "N -0.44 2.43 -0.23"], "next_state_found": {"method": "HSE06", "higher_by_eV": {"HSE06": 0.05}, "net_spin_μB": 0, "structure": "One N lies 0.30 Å from a 3-fold site of B, with 3 N at 1.41 to 1.49 Å and 1 Mg at 2.44 Å. One Mg lies between the sites, with 5 N at 1.89 to 2.44 Å. A 3-fold site of B is empty, 2.50 Å from the N and 1.06 Å from the Mg. Those two atoms are 2.44 Å apart."}}, {"method": "HSE06", "charge": -2, "stable_for_fermi_levels_eV": [5.06, 5.55], "net_spin_μB": 1, "structure": "One N lies 0.72 Å from a 3-fold site of B, with 2 N at 1.41 Å and 1 Mg at 2.09 Å. One Mg lies between the sites, with 5 N at 1.94 to 2.47 Å. A 3-fold site of B is empty, 3.18 Å from the N and 1.20 Å from the Mg. Those two atoms are 2.09 Å apart. Its largest moments, in μB, are 0.57 on N and 0.25 on N.", "energy_eV": {"HSE06": -1976.547}, "of_which_Kumagai_Oba_correction_eV": 1.224, "nearest_atoms": ["N 0.91 0.54 -1.39", "Mg -0.33 -0.20 0.11", "N 0.75 1.83 -1.94", "N 1.95 -0.25 -1.93", "N 0.77 0.43 1.65", "N -1.98 0.49 0.87", "N -0.55 -1.97 0.86", "N -0.73 -0.42 -2.31"], "next_state_found": {"method": "HSE06", "higher_by_eV": {"HSE06": 0.31}, "net_spin_μB": 1, "structure": "One N lies 0.61 Å from a 3-fold site of B, with 2 N at 1.42 to 1.44 Å and 1 Mg at 2.06 Å. One Mg lies between the sites, with 5 N at 1.91 to 2.43 Å. A 3-fold site of B is empty, 3.07 Å from the N and 1.02 Å from the Mg. Those two atoms are 2.06 Å apart. Its largest moments, in μB, are 0.48 on N and 0.34 on N."}}], "search": {"charges_tried": [-5, -4, -3, -2, -1, 0, 1, 2, 3], "r2SCAN_relaxations_in_the_small_cell": 458, "r2SCAN_relaxations_in_the_main_cell": 46, "HSE06_relaxations": 24}, "host_crystal": {"lattice": "measured (Wyckoff, Crystal Structures, volume 1, 1963), with the atoms relaxed in r²SCAN", "primitive_cell_Å": ["2.5040 0.0000 0.0000", "-1.2520 2.1685 0.0000", "0.0000 0.0000 6.6610"], "atoms_Å": ["B 0.0000 1.4457 1.6652", "B 1.2520 0.7228 4.9958", "N 0.0000 1.4457 4.9958", "N 1.2520 0.7228 1.6652"], "static_permittivity_in_r2SCAN_xx_yy_zz": [6.2, 6.2, 3.1], "supercells": {"small": {"atoms": 96, "nearest_image_Å": 10}, "main": {"atoms": 168, "nearest_image_Å": 12.8, "matrix": [[-2, 3, -1], [-2, 3, 1], [5, 3, -1]], "k_point": [0.23, 0.27, 0.25]}, "large": {"atoms": 344, "nearest_image_Å": 15.9}}}, "notes_on_the_results": {"notes_with_values_in_HSE06_unless_they_name_another_method": ["Mg_B–N_B(-2) has rearranged so that its parts' sites are 3.63 Å apart, against 2.50 Å for the nearest such sites, so its binding and levels aren't those of a plain pair on nearest sites.", "Mg_B–N_B(-2) has more electrons than such parts usually hold, near the conduction band, so some may be the host's own.", "As the cell gives it, Mg_B–N_B would also take the charge -3 within 0.3 eV of the conduction band. That isn't counted, as those electrons may be the host's own, and so may those of any level as near to that band.", "Mg_B–N_B(-3) has a state in which atoms of the host have left their sites to take the further electrons, which isn't counted. It would lie under the more positive charges for a Fermi level above 4.78 eV.", "Mg_B–N_B(-2) has a state in which atoms of the host have left their sites to take the further electrons, which isn't counted. It would lie under the more positive charges for a Fermi level above 4.77 eV. The state that is given lies 0.29 eV above it.", "N_B(+2) moves, in r²SCAN, by +0.20 eV in the large cell, so its energy isn't converged with the size.", "N_B(-2) has a state in which atoms of the host have left their sites to take the further electrons, which isn't counted. It would lie under the more positive charges for a Fermi level above 5.09 eV.", "N_B(-1) has a state in which atoms of the host have left their sites to take the further electrons, which isn't counted. It would lie under the more positive charges for a Fermi level above 4.90 eV. The state that is given lies 0.33 eV above it."]}, "run_times": ["search of many r²SCAN relaxations, four at a time, in the small cell, 13 runs (96 atoms): 621 to 1,523 s each on 16 vCPUs (AMD EPYC).", "r²SCAN relaxation, in the main cell, 47 runs: 31 to 193 s each on 8 vCPUs (AMD EPYC, Intel Xeon).", "HSE06 band edges, in the primitive cell (4 atoms): 6 s on 32 vCPUs (AMD EPYC).", "r²SCAN band edges, in the primitive cell, 2 runs (4 atoms): 7 s each on 32 vCPUs (AMD EPYC).", "HSE06 relaxation, in the main cell, 25 runs: 6 to 14 s each on one H100.", "r²SCAN relaxation, in the large cell, 7 runs: 4 to 9 s each on one H100.", "PBE0 relaxation, in the main cell, 7 runs: 4 to 8 s each on one H100.", "PBE0 band edges, in the primitive cell (4 atoms): 7 s on 32 vCPUs (AMD EPYC)."]}